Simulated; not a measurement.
{"formula": "Y2TiZnAs2O2", "space_group": "P-4m2", "property": "electric field gradients and quadrupole couplings", "method": {"name": "r²SCAN", "program": "dft", "known_error": "In our tests on 74 crystals, none a known magnet or with a U, 83 quadrupole couplings lay typically 10% from the measured ones, but small ones can be far off, and in four salts with nearly degenerate d orbitals Fe's Mössbauer splittings were mostly 1.6 to 3 times too large."}, "notes": ["The gradients are for atoms at rest. Vzz is the tensor's principal value of largest size. A coupling is the size of eQVzz/h, for the isotope's tabulated quadrupole moment Q (Stone, IAEA, INDC(NDS)-0833, 2021). A site's number counts its element's sites in the structure's order.", "The gradients are those of the magnetic state, whose order, uneven filling of the orbitals or slight distortion can give a site a gradient or an asymmetry that the structure's symmetry forbids. Where it makes a site's atoms differ, the largest is given. An NQR line leaves out the hyperfine field of that order, which would split it."], "caution": "Some of these results are doubtful; see the notes after them.", "structure": {"cell": {"a": 3.943, "c": 8.87}, "sites": [["Y", "2g", 0, 0.5, 0.3786], ["Ti", "1a", 0, 0, 0], ["Zn", "1b", 0.5, 0.5, 0], ["As", "2g", 0, 0.5, 0.8185], ["O", "1c", 0.5, 0.5, 0.5], ["O", "1d", 0, 0, 0.5]], "relaxed_in": "r²SCAN", "starting_structure": "a calculated one from the Open Quantum Materials Database"}, "values": {"sites": {"Y": {"Vzz_1e21_V_per_m2": 6.94, "asymmetry": 0.01}, "Ti": {"Vzz_1e21_V_per_m2": -0.43, "asymmetry": 0.86, "isotope": "49Ti", "quadrupole_coupling_size_MHz": 2.57, "highest_NQR_line_MHz": 0.506}, "Zn": {"Vzz_1e21_V_per_m2": 3.43, "asymmetry": 0.01, "isotope": "67Zn", "quadrupole_coupling_size_MHz": 10.1, "highest_NQR_line_MHz": 3.04}, "As": {"Vzz_1e21_V_per_m2": 12.5, "asymmetry": 0.7, "Vzz_axis": "at right angles to c", "isotope": "75As", "quadrupole_coupling_size_MHz": 94.3, "highest_NQR_line_MHz": 50.9}, "O1": {"Vzz_1e21_V_per_m2": 1.13, "asymmetry": 0.02, "isotope": "17O", "quadrupole_coupling_size_MHz": 0.698, "highest_NQR_line_MHz": 0.209}, "O2": {"Vzz_1e21_V_per_m2": 0.69, "asymmetry": 0.01, "isotope": "17O", "quadrupole_coupling_size_MHz": 0.424, "highest_NQR_line_MHz": 0.127}}}, "ground_state": {"method": "r²SCAN", "program": "dft", "energy_above_hull_meV_per_atom": 108, "magnetic_order": "antiferromagnetic"}, "notes_on_the_results": {"notes": ["By Löwdin's projections, As's p orbital along the axis of Vzz holds 1.35 electrons, and the two across it 1.41 each on average. These counts move charge from anions to cations, so they compare only between sites with like neighbours, and to about 0.03 electron. In our tests an imbalance of under 0.2 electron followed the gradient poorly.", "At Y, Ti, Zn, O1 and O2, a coarser mesh of k-points may change the gradient by up to a quarter, or by 0.04 × 10²¹ V/m² where it is small.", "Where the asymmetry is near 1, Vzz's sign and axis say little.", "The remaining notes are on the crystal's structure and ground state.", "Only some starts reach its moments, and DFT often gives such a metal moments that the real one lacks, so this one's may not be real."]}, "run_times": {"this_property": ["r²SCAN single point with electric field gradients, 2 runs (16 atoms, spin-polarised): 58 s (350 k-points) and 87 s (660 k-points) on 16 vCPUs (AMD EPYC).", "r²SCAN single point (16 atoms, 384 k-points, spin-polarised): 89 s on 16 vCPUs (Intel Xeon).", "Together these used 62 vCPU-minutes."]}}